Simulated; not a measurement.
{"formula": "LaWBO6", "space_group": "P2_1", "property": "Pockels effect", "method": {"name": "r²SCAN perturbation theory for χ⁽²⁾, the Raman tensors, the Born charges and the vibrations at Γ, in a clamped cell at 0 K and at low optical frequency", "program": "The DFT code, with our own scripts for combining those by Veithen, Gonze and Ghosez's formula", "known_error": "In our tests on ten bulk crystals with gaps over 1.5 eV in r²SCAN, a main entry was typically 16% from the measured one and 0.6 to 1.3 times it, but three or four times off against films of AlN and GaN, and other entries were rougher."}, "notes": ["r is in Voigt's notation, with x along a, y along b and z normal to both. Symmetry gives the entries that aren't listed, and all change sign in the inverted crystal.", "Each largest value is over all polarisations of the light and directions of the field. The field's sense, which isn't given, is the one that makes r positive, and its parts' signs follow that.", "A field E changes the refractive index n by −n³rE/2.", "The electrons' and the ions' parts are given for the six largest entries only.", "The values leave out spin–orbit coupling.", "The remaining notes are on the crystal's structure and ground state.", "In a wide-gap oxide of Ti, V, Nb, Ta, Mo or W, the gap in r²SCAN is typically 0 to 15% below the measured edge of absorption, by our tests."], "structure": {"cell": {"a": 6.033, "b": 4.103, "c": 9.465, "beta": 99.82}, "sites": [["La", "2a", 0.1425, 0, 0.1981], ["W", "2a", 0.2878, 0.9366, 0.6449], ["B", "2a", 0.3838, 0.4169, 0.0015], ["O", "2a", 0.0596, 0.0123, 0.7455], ["O", "2a", 0.1756, 0.5175, 0.0043], ["O", "2a", 0.2322, 0.0145, 0.4586], ["O", "2a", 0.2812, 0.5054, 0.6591], ["O", "2a", 0.4273, 0.5183, 0.2691], ["O", "2a", 0.436, 0.0917, 0.0331]], "relaxed_in": "r²SCAN", "starting_structure": "a calculated one from the Materials Project"}, "values": {"largest_r_pm_per_V": 3.83, "largest_n3r_pm_per_V": 28.6, "largest_n3r_over_the_permittivity_along_the_field_pm_per_V": 1.95, "of_the_largest_r": {"light_polarised": "at θ = 83° from z and φ = 132° from x", "field": "at θ = 82° from z and φ = 152° from x", "electrons_part_pm_per_V": 0.42, "ions_part_pm_per_V": 3.41, "clamped_permittivity_along_the_field": 14.8, "vibrations_that_give_most": [{"frequency_cm-1": 85, "part_pm_per_V": 1.94, "kinetic_energy": "42% on La, 28% on O and 27% on W"}]}, "of_the_largest_n3r_over_the_permittivity": {"light_polarised": "at θ = 82° from z and φ = 130° from x", "field": "at θ = 77° from z and φ = 142° from x", "refractive_index": 1.956, "r_pm_per_V": 3.77, "electrons_part_pm_per_V": 0.4, "ions_part_pm_per_V": 3.36, "clamped_permittivity_along_the_field": 14.4, "vibrations_that_give_most": [{"frequency_cm-1": 85, "part_pm_per_V": 1.7, "kinetic_energy": "42% on La, 28% on O and 27% on W"}, {"frequency_cm-1": 785, "part_pm_per_V": 0.62, "kinetic_energy": "94% on O"}]}, "r_pm_per_V": {"r61": -3.31, "r22": -2.37, "r12": -1.0, "r43": -0.58, "r41": 0.48, "r63": 0.46, "r52": 0.42, "r32": 0.17}, "electrons_parts_pm_per_V": {"r61": -0.36, "r22": 0.06, "r12": -0.37, "r43": -0.2, "r41": 0.11, "r63": 0.11}, "ions_parts_pm_per_V": {"r61": -2.95, "r22": -2.43, "r12": -0.63, "r43": -0.38, "r41": 0.36, "r63": 0.35}, "refractive_indices_for_light_polarised": {"at θ = 2° from z and φ = 180° from x": 1.912, "at θ = 88° from z and φ = 0° from x": 1.953, "along b": 1.961}}, "ground_state": {"method": "r²SCAN", "program": "dft", "energy_above_hull_meV_per_atom": 3, "magnetic_order": "none"}, "notes_on_the_results": {"notes": ["The electrons' response keeps r²SCAN's own gap, which is about 4.4 eV on its k-mesh, though a mesh can miss the band edges. The cell is clamped, as above its acoustic resonances, so the part that a piezoelectric strain adds is left out.", "The product n³r is largest for about the same light and field as r."]}, "run_times": {"this_property": ["r²SCAN DFPT Raman tensors and χ⁽²⁾ with their ground state (18 atoms, 24 k-points, 60-point k-mesh for the density and further k-points of its own for the field's response): 65 s on 16 vCPUs (Intel Xeon).", "r²SCAN DFPT Γ-point phonons, permittivity and Born charges with their ground state (18 atoms, 48 k-points, further k-points of its own for the field's response): 65 s on 16 vCPUs (Intel Xeon).", "Together these used 35 vCPU-minutes."]}}